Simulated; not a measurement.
{"formula": "Sr6Bi2PN", "space_group": "P2_1/c", "property": "relaxed structure and formation energy", "method": {"name": "r²SCAN+rVV10", "program": "our DFT code", "known_error": "On compounds with a large volume per atom in our tests, it missed measured formation enthalpies by 0.06 eV per atom and volumes by 1.7% on average. Its competing phases and elements may have used one too. Put on one zero, their energies agreed within 0.13 meV per atom in nine of ten, but about one magnetic run in fifty ended in another state."}, "notes": ["A learned potential took the relaxation's first steps, and DFT finished it. No distortion of lower symmetry was looked for, except any that an order of spins or orbitals brings, so the crystal may be unstable against one.", "The values with spin–orbit coupling rest on a further run, with no atom moved. All the others leave it out. In our tests on six compounds, our DFT code and VASP differed by 0.01 eV per atom on average in the coupling's effect on the formation energy.", "The hull is built from a list of measured and predicted phases of these elements, in the same method. Most of those were relaxed by a learned potential and then loosely by DFT, which in a few left the potential's cell as it was.", "Without spin–orbit coupling, which lowers free atoms of Tl, Pb, Bi and Po, the cohesive energy is too high.", "A label such as Sr1 counts that element's sites, in the structure's order.", "Our list of phases has no other structure of this formula, so none was compared.", "Without spin–orbit coupling, the gap in r²SCAN+rVV10 of a compound of Pb, Bi or Po can be far wider than the real one, as it is in PbTe and Bi₂Te₃.", "With spin–orbit coupling a gap in r²SCAN+rVV10 is usually too narrow, so it needn't be nearer the real one than the gap without."], "values": {"formation_energy_eV_per_atom": -1.13, "energy_above_hull_meV_per_atom": 36, "cohesive_energy_eV_per_atom": 3.64, "band_gap_eV": 0.95, "gap_is_direct": true, "least_direct_gap_eV": 0.95, "density_g_per_cm3": 5.07, "volume_Å3_per_atom": 32.37, "magnetic_order": "none", "formation_energy_with_spin_orbit_eV_per_atom": -1.117, "band_gap_with_spin_orbit_eV": 0.74, "least_direct_gap_with_spin_orbit_eV": 0.74, "dimensions_of_bonding": 3, "is_polar": false, "nearest_neighbours_Å": {"Sr–N": 2.62, "Sr–P": 2.91, "Sr–Bi": 3.43}, "neighbours": {"Sr1": "1 N at 2.62 Å, 1 P at 2.91 Å (N–Sr–P 162°), 4 Bi (2 at 3.48 to 3.58 and 2 at 4.19 to 4.23 Å) and 8 Sr at 3.69 to 4.14 Å", "Sr2": "1 N at 2.62 Å, 1 P at 2.92 Å (N–Sr–P 158°), 3 Bi (1 at 3.43, 1 at 3.75 and 1 at 3.82 Å) and 4 Sr (1 at 3.69, 1 at 3.70 and 2 at 3.72 Å) [1 more Bi at 4.53 Å]", "Sr3": "1 N at 2.63 Å, 1 P at 2.92 Å (N–Sr–P 158°), 3 Bi (1 at 3.44, 1 at 3.71 and 1 at 3.85 Å) and 4 Sr (2 at 3.70, 1 at 3.71 and 1 at 3.72 Å) [1 more Bi at 4.52 Å]", "Bi": "10 Sr at 3.43 to 4.23 Å [2 more Sr at 4.52 to 4.53 Å]", "P": "6 Sr (2 at 2.91 and 4 at 2.92 Å) [PSr₆ octahedron]", "N": "6 Sr (4 at 2.62 and 2 at 2.63 Å) [NSr₆ octahedron]"}, "lowest_mixture_of_other_formulas": [{"formula": "Sr3BiN", "space_group": "Pm-3m", "share_of_atoms": 0.5, "formation_energy_eV_per_atom": -1.11, "structure_is_from": "the Materials Project"}, {"formula": "Sr3BiP", "space_group": "Pnma", "share_of_atoms": 0.5, "formation_energy_eV_per_atom": -1.222, "structure_is_by_analogy": true}], "energy_above_that_mixture_meV_per_atom": 36}, "structure": {"cell": {"a": 7.683, "b": 7.71, "c": 13.352, "beta": 125.06}, "sites": [["Sr", "4e", 0.2099, 0.0097, 0.2639], ["Sr", "4e", 0.2535, 0.6971, 0.0289], ["Sr", "4e", 0.3319, 0.2235, 0.0277], ["Bi", "4e", 0.2552, 0.0298, 0.7502], ["P", "2a", 0, 0, 0], ["N", "2d", 0.5, 0, 0.5]], "relaxed_in": "r²SCAN+rVV10", "before_relaxation": {"source": "a calculated one from the Alexandria database", "space_group": "P2_1/c", "cell": {"a": 7.758, "b": 7.787, "c": 13.484, "beta": 125.05}, "sites": [["Sr", "4e", 0.2111, 0.0094, 0.2634], ["Sr", "4e", 0.2525, 0.698, 0.0279], ["Sr", "4e", 0.3299, 0.2237, 0.0268], ["Bi", "4e", 0.2552, 0.0288, 0.7501], ["P", "2a", 0, 0, 0], ["N", "2d", 0.5, 0, 0.5]]}}, "notes_on_the_results": {"notes": ["The formation energy is relative to fcc Sr (ferromagnetic in r²SCAN+rVV10, unlike the real metal; the moments lower it by about 8 meV per atom), rhombohedral Bi, black P (measured enthalpies usually start from red P or else from white P, which lies higher) and N₂ molecules.", "No moments survive from a start with parallel spins.", "The band gap is direct, at Γ.", "Spin–orbit coupling changes the gap little, and narrows the direct gaps little on average, so the bands are taken not to be inverted by it."]}, "run_times": {"relaxation_and_ground_state": ["The learned potential PET-MAD, first guess at the structure, which DFT may not use (20 atoms): 10 s on 4 vCPUs (AMD EPYC).", "Our DFT code, r²SCAN+rVV10 single point, 2 runs (20 atoms): 16 s (75 k-points) and 18 s (18 k-points, spin-polarised) on 16 vCPUs (AMD EPYC).", "Our DFT code, r²SCAN+rVV10 single point (20 atoms, 24 k-points): 31 s on 4 vCPUs (AMD EPYC).", "Our DFT code, r²SCAN+rVV10 relaxation (20 atoms, 36 k-points, 5 steps): 20 s on 16 vCPUs (AMD EPYC).", "Our DFT code, r²SCAN+rVV10 single point with band energies, 2 runs (20 atoms, 36 k-points): 13 s (bands at 5 k-points) and 34 s (bands at 96 k-points) on 16 vCPUs (AMD EPYC).", "Our DFT code, r²SCAN+rVV10+SOC single point with band energies, 2 runs (20 atoms, 24 k-points): 33 s (bands at 12 k-points) and 37 s (with a search for the band edges over many further k-points) on 16 vCPUs (AMD EPYC).", "Together these used 48 vCPU-minutes."]}}